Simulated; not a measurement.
{"formula": "Zr4AuC2Bi", "space_group": "P-6m2", "property": "relaxed structure and formation energy", "method": {"name": "r²SCAN", "program": "dft", "known_error": "On alloys and other crystals with few anions or none in our tests, it missed measured formation enthalpies by 0.05 eV per atom and volumes by 1.5% on average. Its competing phases and elements may have used any of our builds. Put on one zero, their energies agreed within 0.13 meV per atom in nine of ten, but about one magnetic run in fifty ended in another state."}, "notes": ["A learned potential took the relaxation's first steps, and DFT finished it. No distortion of lower symmetry was looked for, except any that an order of spins or orbitals brings, so the crystal may be unstable against one.", "The values with spin–orbit coupling rest on a further run, with no atom moved. All the others leave it out.", "The hull is built from a list of measured and predicted phases of these elements, in the same method. Most of those were relaxed by a learned potential and then loosely by DFT, which in a few left the potential's cell as it was.", "In our tests the cohesive energies of 22 transition metals missed by 0.4 eV per atom on average, and a compound carries its elements' errors in proportion.", "Without spin–orbit coupling, which lowers free atoms of Tl, Pb, Bi and Po, the cohesive energy is too high.", "The states at the Fermi level are averaged over about 0.1 eV.", "A label such as Zr1 counts that element's sites, in the structure's order.", "Our list of phases has no other structure of this formula, so none was compared."], "values": {"formation_energy_eV_per_atom": -0.753, "energy_above_hull_meV_per_atom": 50, "cohesive_energy_eV_per_atom": 6.21, "band_gap_eV": 0.0, "states_at_fermi_level_per_eV_per_atom": 0.63, "unenhanced_sommerfeld_coefficient_mJ_per_K2_per_mol_of_atoms": 1.48, "density_g_per_cm3": 9.23, "volume_Å3_per_atom": 17.87, "magnetic_order": "none", "formation_energy_with_spin_orbit_eV_per_atom": -0.751, "band_gap_with_spin_orbit_eV": 0.0, "states_at_fermi_level_with_spin_orbit_per_eV_per_atom": 0.54, "dimensions_of_bonding": 3, "is_polar": false, "nearest_neighbours_Å": {"Zr–C": 2.32, "Zr–Au": 2.95, "Zr–Bi": 3.13}, "neighbours": {"Zr1": "3 C at 2.32 Å, 3 Bi at 3.13 Å and 9 Zr (3 at 3.18 and 6 at 3.40 Å)", "Zr2": "3 C at 2.34 Å, 3 Au at 2.95 Å and 9 Zr (3 at 3.18 and 6 at 3.40 Å)", "Au": "6 Zr at 2.95 Å and 6 Au at 3.40 Å [distorted anticuboctahedron]", "C": "6 Zr (3 at 2.32 and 3 at 2.34 Å) [CZr₆ octahedron, angles 86 to 94°]", "Bi": "6 Zr at 3.13 Å and 6 Bi at 3.40 Å [anticuboctahedron]"}, "lowest_mixture_of_other_formulas": [{"formula": "Zr3C2Bi", "space_group": "P6_3/mmc", "share_of_atoms": 0.532, "formation_energy_eV_per_atom": -0.856, "structure_is_from": "OQMD"}, {"formula": "Zr2AuC", "space_group": "Cmcm", "share_of_atoms": 0.29, "formation_energy_eV_per_atom": -0.834, "structure_is_from": "OQMD"}, {"formula": "Zr5AuBi3", "space_group": "P6_3/mcm", "share_of_atoms": 0.109, "formation_energy_eV_per_atom": -0.552, "structure_is_by_analogy": true}, {"formula": "Zr7Au10", "space_group": "Cmce", "share_of_atoms": 0.069, "formation_energy_eV_per_atom": -0.652, "structure_is_by_analogy": true}], "energy_above_that_mixture_meV_per_atom": 50}, "structure": {"cell": {"a": 3.399, "c": 14.286}, "sites": [["Zr", "2g", 0, 0, 0.3294], ["Zr", "2h", "1/3", "2/3", 0.1544], ["Au", "1a", 0, 0, 0], ["C", "2i", "2/3", "1/3", 0.2432], ["Bi", "1d", "1/3", "2/3", 0.5]], "relaxed_in": "r²SCAN", "before_relaxation": {"source": "a calculated one from the Open Quantum Materials Database", "space_group": "P-6m2", "cell": {"a": 3.4, "c": 14.446}, "sites": [["Zr", "2g", 0, 0, 0.3297], ["Zr", "2h", "1/3", "2/3", 0.1561], ["Au", "1a", 0, 0, 0], ["C", "2i", "2/3", "1/3", 0.2438], ["Bi", "1d", "1/3", "2/3", 0.5]]}}, "notes_on_the_results": {"notes": ["Through its 3 C, each Zr shares edges with 3 Zr, and corners with 9 Zr (Zr–C–Zr 93 to 179°). That count leaves out Au and Bi.", "The formation energy is relative to ω-Zr (lower in r²SCAN than its usual form), fcc Au, graphite and rhombohedral Bi.", "No lower state came from starting with parallel or opposed spins. The first, coarse run had moments, which died in the relaxation."]}, "run_times": {"relaxation_and_ground_state": ["The learned potential PET-MAD, first guess at the structure, which DFT may not use (8 atoms): 9 s on 4 vCPUs (AMD EPYC).", "r²SCAN single point, 9 runs: from 9 s (8 atoms, 300 k-points, light settings) to 70 s (16 atoms, 200 k-points, spin-polarised, light settings) on 4 vCPUs (Intel Xeon), summing to 3.7 min.", "r²SCAN single point, 2 runs (16 atoms, spin-polarised, light settings): 25 s (150 k-points) and 33 s (200 k-points) on 16 vCPUs (Intel Xeon).", "r²SCAN relaxation, 3 runs (8 atoms): from 12 s to 21 s (both of those: 363 k-points, spin-polarised, 5 steps) on 16 vCPUs, summing to 49 s.", "r²SCAN single point with band energies (8 atoms, 432 k-points, bands at 144 k-points): 47 s on 4 vCPUs (Intel Xeon).", "r²SCAN single point with density of states (8 atoms, 162 k-points, 1,296-point k-mesh for the density of states): 20 s on 4 vCPUs (Intel Xeon).", "r²SCAN+SOC single point with density of states (8 atoms, 162 k-points, 1,296-point k-mesh for the density of states): 23 s on 16 vCPUs (Intel Xeon).", "Together these used 54 vCPU-minutes."]}}